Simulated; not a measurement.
{"formula": "SrMgSbI", "space_group": "R-3m", "property": "band gap", "method": {"name": "HSE06, without phonons or spin–orbit coupling, but for the values that name the coupling", "program": "dft", "known_error": "In our tests on 150 semiconductors to which it gave 1 to 4 eV, HSE06 missed the measured gap by 0.3 eV on average, and was up to about 1 eV too narrow in ionic ones."}, "notes": ["The change that spin–orbit coupling makes to the gap is from HSE06 made self-consistent with it.", "In our tests on 16 gaps under 4 eV, HSE06 with the coupling was 0.2 eV narrower than measured on average, and it can be 1 eV narrower in an ionic crystal.", "Coordinates of k are in the reciprocal axes of the conventional cell."], "values": {"band_gap_eV": 2.03, "gap_type": "indirect", "valence_top_at": "Γ", "conduction_bottom_at": "zone-boundary point k = (0, 0.5, 1)", "least_direct_gap_eV": 2.53, "least_direct_gap_at": "Γ", "band_gap_with_spin_orbit_eV": 1.81, "least_direct_gap_with_spin_orbit_eV": 2.31}, "structure": {"cell": {"a": 4.714, "c": 44.465}, "sites": [["Sr", "6c", 0, 0, 0.0882], ["Mg", "6c", 0, 0, 0.3109], ["Sb", "6c", 0, 0, 0.376], ["I", "6c", 0, 0, 0.2044]], "relaxed_in": "r²SCAN+rVV10", "starting_structure": "a calculated one from the Alexandria database"}, "ground_state": {"method": "r²SCAN+rVV10", "program": "dft", "energy_above_hull_meV_per_atom": 8, "band_gap_eV": 1.8, "band_gap_with_spin_orbit_eV": 1.6, "magnetic_order": "none"}, "run_times": {"this_property": ["HSE06 single point with band energies (8 atoms, 49 k-points, bands at 3 k-points): 34 s on 16 vCPUs (Intel Xeon).", "HSE06 single point (8 atoms, 16 k-points): 11 s on 16 vCPUs (Intel Xeon).", "HSE06+SOC single point (8 atoms, 16 k-points): 77 s on 16 vCPUs (Intel Xeon).", "Together these used 33 vCPU-minutes."]}}